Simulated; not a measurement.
{"formula": "Ca2MgSnCl8", "space_group": "P2/m", "property": "electric field gradients and quadrupole couplings", "method": {"name": "r²SCAN+rVV10", "program": "dft", "known_error": "In our tests on 74 crystals, 83 quadrupole couplings of various elements lay typically 10% from the measured ones, and within 25% four times in five, though small ones can be far off."}, "notes": ["The gradients are for atoms at rest. Vzz is the tensor's principal value of largest size. A coupling is the size of eQVzz/h, for the isotope's tabulated quadrupole moment Q (Stone, IAEA, INDC(NDS)-0833, 2021). A site's number counts its element's sites in the structure's order.", "Spin–orbit coupling is left out, which can move the gradients at and beside Sn. In our tests it moved some heavy elements' by next to nothing, and Bi's in Bi₂Se₃ by over half.", "The remaining notes are on the crystal's structure and ground state.", "The gap of a halide in r²SCAN+rVV10 is typically 25 to 35% too narrow, by our tests."], "caution": "Some of these results are doubtful; see the notes after them.", "values": {"sites": {"Ca": {"Vzz_1e21_V_per_m2": -0.61, "asymmetry": 0.75, "isotope": "43Ca", "quadrupole_coupling_size_MHz": 0.599, "highest_NQR_line_MHz": 0.121}, "Mg": {"Vzz_1e21_V_per_m2": 0.44, "asymmetry": 0.46, "isotope": "25Mg", "quadrupole_coupling_size_MHz": 2.12, "highest_NQR_line_MHz": 0.612}, "Sn": {"Vzz_1e21_V_per_m2": 3.78, "asymmetry": 0.26}, "Cl1": {"Vzz_1e21_V_per_m2": 6.36, "asymmetry": 1.0, "isotope": "35Cl", "quadrupole_coupling_size_MHz": 12.6, "highest_NQR_line_MHz": 7.24}, "Cl2": {"Vzz_1e21_V_per_m2": -4.88, "asymmetry": 0.99, "isotope": "35Cl", "quadrupole_coupling_size_MHz": 9.63, "highest_NQR_line_MHz": 5.54}, "Cl3": {"Vzz_1e21_V_per_m2": -7.21, "asymmetry": 0.14, "Vzz_axis": "at 85° to its shortest bond (to Mg)", "isotope": "35Cl", "quadrupole_coupling_size_MHz": 14.2, "highest_NQR_line_MHz": 7.15}}}, "structure": {"cell": {"a": 6.079, "b": 8.176, "c": 6.373, "beta": 90.18}, "sites": [["Ca", "2i", 0, 0.2397, 0], ["Mg", "1g", 0.5, 0, 0.5], ["Sn", "1h", 0.5, 0.5, 0.5], ["Cl", "2m", 0.2511, 0, 0.824], ["Cl", "2n", 0.2349, 0.5, 0.8565], ["Cl", "4o", 0.2681, 0.223, 0.345]], "relaxed_in": "r²SCAN+rVV10", "starting_structure": "a calculated one from the Alexandria database"}, "ground_state": {"method": "r²SCAN+rVV10", "program": "dft", "energy_above_hull_meV_per_atom": 39, "magnetic_order": "none"}, "notes_on_the_results": {"notes": ["By Löwdin's projections, Cl1's p orbital along the axis of Vzz holds 1.83 electrons, and the two across it 1.90 each on average; Cl2's p orbital along the axis of Vzz holds 1.91 electrons, and the two across it 1.80 each on average; Cl3's p orbital along the axis of Vzz holds 1.94 electrons, and the two across it 1.83 each on average. These counts move charge from anions to cations, so they compare only between sites with like neighbours, and to about 0.03 electron. In our tests an imbalance of under 0.2 electron followed the gradient poorly.", "Where the asymmetry is near 1, Vzz's sign and axis say little."]}, "run_times": {"this_property": ["r²SCAN+rVV10 single point with electric field gradients (12 atoms, 108 k-points): 9 s on 16 vCPUs (Intel Xeon).", "r²SCAN+rVV10 single point (12 atoms, 108 k-points): 13 s on 16 vCPUs (AMD EPYC).", "Together these used 5.9 vCPU-minutes."]}}